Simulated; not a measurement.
{"formula": "Tl2CaNb2O7", "space_group": "C2/m", "property": "spin–orbit splittings at the band edges", "method": {"name": "r²SCAN with spin–orbit coupling", "program": "dft", "known_error": "In our tests on 11 semiconductors with no atom heavier than tellurium, r²SCAN's split-off energies were typically 5% under the measured ones (in Carrier and Wei, arXiv:cond-mat/0403409), while its gaps are usually too narrow, and its spin splittings have had only one test against measurement (Sakano et al., arXiv:1205.3005)."}, "notes": ["The bands, and so the gap, were made self-consistent with spin–orbit coupling, with no atom moved.", "The crystal has an inversion, which with time reversal keeps every level twofold, so no band's spins are split.", "Coordinates of k are in the reciprocal axes of the conventional cell.", "The remaining notes are on the crystal's structure and ground state.", "The gap in r²SCAN+rVV10 is typically 20 to 30% too narrow, by our tests."], "structure": {"cell": {"a": 5.611, "b": 5.578, "c": 11.419, "beta": 100.61}, "sites": [["Tl", "4i", 0.1894, 0, 0.3949], ["Ca", "2a", 0, 0, 0], ["Nb", "4i", 0.4168, 0, 0.818], ["O", "2b", 0, 0.5, 0], ["O", "4i", 0.38, 0, 0.652], ["O", "8j", 0.1931, 0.2536, 0.8385]], "relaxed_in": "r²SCAN+rVV10", "starting_structure": "a calculated one from the Alexandria database"}, "values": {"r²SCAN_gap_without_the_coupling_eV": 1.79, "r²SCAN_gap_with_the_coupling_eV": 1.78, "valence_top_at": "zone-boundary point k = (0.5, 0.5, −0.5)", "conduction_bottom_at": "Γ", "valence_spin_splitting_meV": 0, "valence_spin_splitting_coefficient_α_eV_Å": 0, "conduction_spin_splitting_meV": 0, "conduction_spin_splitting_coefficient_α_eV_Å": 0}, "ground_state": {"method": "r²SCAN+rVV10", "program": "dft", "energy_above_hull_meV_per_atom": 18, "magnetic_order": "none"}, "notes_on_the_results": {"notes": ["Without the coupling, neither edge is a threefold level that lies clear of the other bands, so no split-off energy is given."]}, "run_times": {"this_property": ["r²SCAN single point, 2 runs (12 atoms): 9 s (48 k-points) and 20 s (256 k-points) on 4 vCPUs (Intel Xeon).", "r²SCAN single point with band energies (12 atoms, 48 k-points, bands at 103 k-points): 9 s on 16 vCPUs (Intel Xeon).", "r²SCAN single point with band energies (12 atoms, 48 k-points, bands at 28 k-points): 10 s on 4 vCPUs (Intel Xeon).", "r²SCAN+SOC single point with band energies (12 atoms, 48 k-points, with a search for the band edges over many further k-points): 10 s on 16 vCPUs (Intel Xeon).", "Together these used 7.7 vCPU-minutes."]}}